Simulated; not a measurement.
{"formula": "Hf3TiSn2C2", "space_group": "P3m1", "property": "relaxed structure and formation energy", "method": {"name": "r²SCAN", "program": "dft", "known_error": "On alloys and other crystals with few anions or none in our tests, it missed measured formation enthalpies by 0.05 eV per atom and volumes by 1.5% on average. Its competing phases and elements may have used any of our builds. Put on one zero, their energies agreed within 0.13 meV per atom in nine of ten, but about one magnetic run in fifty ended in another state."}, "notes": ["A learned potential took the relaxation's first steps, and DFT finished it. No distortion of lower symmetry was looked for, except any that an order of spins or orbitals brings, so the crystal may be unstable against one.", "The values with spin–orbit coupling rest on a further run, with no atom moved. All the others leave it out.", "The hull is built from a list of measured and predicted phases of these elements, in the same method. Most of those were relaxed by a learned potential and then loosely by DFT, which in a few left the potential's cell as it was.", "In our tests the cohesive energies of 22 transition metals missed by 0.4 eV per atom on average, and a compound carries its elements' errors in proportion.", "The states at the Fermi level are averaged over about 0.1 eV.", "A label such as Hf1 counts that element's sites, in the structure's order.", "Our list of phases has no other structure of this formula, so none was compared.", "r²SCAN puts grey tin, the reference for Sn, about 0.1 eV per atom too far below white tin, the metal (against the real difference in Mehl et al., arXiv:2010.07168). So a metal's formation energy can be about 0.1 eV too high for each Sn atom, as our fit to measured intermetallics also finds, with a wide scatter. That changes its energy above the hull only where elemental Sn is a competing phase."], "structure": {"cell": {"a": 3.294, "c": 14.254}, "sites": [["Hf", "1a", 0, 0, 0], ["Hf", "1a", 0, 0, 0.3366], ["Hf", "1b", "1/3", "2/3", 0.51], ["Ti", "1b", "1/3", "2/3", 0.8378], ["Sn", "1a", 0, 0, 0.679], ["Sn", "1b", "1/3", "2/3", 0.1685], ["C", "1c", "2/3", "1/3", 0.4234], ["C", "1c", "2/3", "1/3", 0.9136]], "relaxed_in": "r²SCAN", "before_relaxation": {"source": "a calculated one from the Open Quantum Materials Database", "space_group": "P3m1", "cell": {"a": 3.3, "c": 14.334}, "sites": [["Hf", "1a", 0, 0, 0], ["Hf", "1a", 0, 0, 0.3379], ["Hf", "1b", "1/3", "2/3", 0.5104], ["Ti", "1b", "1/3", "2/3", 0.8391], ["Sn", "1a", 0, 0, 0.6804], ["Sn", "1b", "1/3", "2/3", 0.1691], ["C", "1c", "2/3", "1/3", 0.4242], ["C", "1c", "2/3", "1/3", 0.9146]]}}, "values": {"formation_energy_eV_per_atom": -0.811, "energy_above_hull_meV_per_atom": 14, "cohesive_energy_eV_per_atom": 6.5, "band_gap_eV": 0.0, "states_at_fermi_level_per_eV_per_atom": 0.4, "unenhanced_sommerfeld_coefficient_mJ_per_K2_per_mol_of_atoms": 0.95, "density_g_per_cm3": 10.48, "volume_Å3_per_atom": 16.74, "magnetic_order": "none", "formation_energy_with_spin_orbit_eV_per_atom": -0.812, "band_gap_with_spin_orbit_eV": 0.0, "states_at_fermi_level_with_spin_orbit_per_eV_per_atom": 0.41, "dimensions_of_bonding": 3, "is_polar": true, "nearest_neighbours_Å": {"Ti–C": 2.19, "Hf–C": 2.27, "Ti–Sn": 2.96, "Hf–Sn": 3.06}, "neighbours": {"Hf1": "3 C at 2.27 Å, 3 Ti at 2.99 Å, 3 Sn at 3.06 Å and 6 Hf at 3.29 Å", "Hf2 and Hf3": "3 C at 2.27 Å, 3 Sn at 3.06 to 3.07 Å and 9 Hf at 3.12 to 3.29 Å", "Ti": "3 C at 2.19 Å, 3 Sn at 2.96 Å, 3 Hf at 2.99 Å and 6 Ti at 3.29 Å", "Sn1": "3 Ti at 2.96 Å, 3 Hf at 3.07 Å and 6 Sn at 3.29 Å [anticuboctahedron]", "Sn2": "6 Hf at 3.06 Å and 6 Sn at 3.29 Å [anticuboctahedron]", "C1": "6 Hf at 2.27 Å [CHf₆ octahedron, angles 87 to 93°]", "C2": "3 Ti at 2.19 Å and 3 Hf at 2.27 Å [CTi₃Hf₃ octahedron, angles 84 to 98°]"}, "lowest_mixture_of_other_formulas": [{"formula": "Hf2SnC", "space_group": "P6_3/mmc", "share_of_atoms": 0.75, "formation_energy_eV_per_atom": -0.833, "structure_is_from": "the Materials Project"}, {"formula": "Ti2SnC", "space_group": "P6_3/mmc", "share_of_atoms": 0.25, "formation_energy_eV_per_atom": -0.8, "structure_is_from": "the Materials Project"}], "energy_above_that_mixture_meV_per_atom": 14}, "notes_on_the_results": {"notes": ["Through its 3 C, Hf1 shares edges with 3 Ti, and corners with 6 Hf (Hf–C–Hf 93°) and 3 Ti. Through their 3 C, Hf2 and Hf3 each share edges with 3 Hf, and corners with 9 Hf (Hf–C–Hf 93 to 180°). Through its 3 C, Ti shares edges with 3 Hf, and corners with 3 Hf and 6 Ti (Ti–C–Ti 98°). That count leaves out Sn.", "The formation energy is relative to hcp Hf, ω-Ti (lower in r²SCAN than its usual form), grey Sn and graphite.", "No lower state came from starting with parallel or opposed spins."]}, "run_times": {"relaxation_and_ground_state": ["The learned potential PET-MAD, first guess at the structure, which DFT may not use (8 atoms): 17 s on 4 vCPUs (AMD EPYC).", "r²SCAN single point, 8 runs: from 8 s (8 atoms, 288 k-points, light settings) to 45 s (16 atoms, 144 k-points, spin-polarised, light settings) on 4 vCPUs (AMD EPYC), summing to 3.0 min.", "r²SCAN single point, 2 runs (16 atoms, spin-polarised, light settings): 25 s (144 k-points) and 27 s (162 k-points) on 16 vCPUs (AMD EPYC).", "r²SCAN relaxation (8 atoms, 288 k-points, 5 steps): 28 s on 4 vCPUs (AMD EPYC).", "r²SCAN relaxation (8 atoms, 900 k-points, 4 steps): 19 s on 16 vCPUs (AMD EPYC).", "r²SCAN single point with band energies (8 atoms, 432 k-points, bands at 221 k-points): 12 s on 16 vCPUs (AMD EPYC).", "r²SCAN single point with density of states (8 atoms, 162 k-points, 1,296-point k-mesh for the density of states): 30 s on 4 vCPUs (AMD EPYC).", "r²SCAN+SOC single point with density of states (8 atoms, 162 k-points, 1,296-point k-mesh for the density of states): 19 s on 16 vCPUs (AMD EPYC).", "Together these used 44 vCPU-minutes."]}}